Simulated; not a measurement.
{"formula": "YCu9Sn2", "space_group": "P4/mbm", "property": "Bader charges", "method": {"name": "r²SCAN, with Bader's analysis of the density", "program": "our DFT code", "known_error": "In our tests on over 100 crystals, our DFT code's and VASP's mean charges of an element differed by 0.01 e in the median, and by about 0.3 e at most, in perchlorates, where our DFT code's match a calculation with all the electrons."}, "notes": ["Sites are numbered by element in the order of the structure's list, and are given only where an element's atoms differ by 0.05 e or more.", "A Bader charge is not an oxidation state: in a salt it's usually smaller, and in an alloy it also counts how the atoms share the space.", "Our own script averages the atoms' charges, and gives any maximum of the density on a bond between two like atoms of a non-metal or metalloid to those atoms.", "Electrons between the atoms, as in an electride, count as an atom's unless the density has a maximum there.", "The values leave out spin–orbit coupling.", "The remaining notes are on the crystal's structure and ground state.", "r²SCAN puts grey tin, the reference for Sn, about 0.1 eV per atom too far below white tin, the metal (against the real difference in Mehl et al., arXiv:2010.07168). So a metal's formation energy can be about 0.1 eV too high for each Sn atom, as our fit to measured intermetallics also finds, with a wide scatter. That changes its energy above the hull only where elemental Sn is a competing phase."], "structure": {"cell": {"a": 8.365, "c": 4.964}, "sites": [["Y", "2a", 0, 0, 0], ["Cu", "2c", 0, 0.5, 0.5], ["Cu", "8j", 0.0664, 0.203, 0.5], ["Cu", "8k", 0.172, 0.672, 0.246], ["Sn", "4g", 0.3705, 0.8705, 0]], "relaxed_in": "r²SCAN", "starting_structure": "a calculated one from the Alexandria database"}, "values": {"mean_charges_e": {"Y": 1.74, "Cu": -0.2, "Sn": 0.02}, "charges_of_unlike_sites_e": {"Cu1": -0.12, "Cu2": -0.21, "Cu3": -0.2}, "mean_basin_volumes_Å3": {"Y": 15.3, "Cu": 13.1, "Sn": 20.1}}, "ground_state": {"method": "r²SCAN", "program": "our DFT code", "energy_above_hull_meV_per_atom": 19, "magnetic_order": "none"}, "run_times": {"this_property": ["Our DFT code, r²SCAN single point with Bader charges (24 atoms, 250 k-points): 50 s on 16 vCPUs (Intel Xeon)."]}}